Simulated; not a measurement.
{"material": "amorphous Si₈₄Zr₁₆ oxynitride with 79% N", "nominal_atomic_percent": {"N": 46.54, "O": 12.37, "Si": 34.52, "Zr": 6.57}, "how_its_cells_were_made": "The learned potential PET-MAD-S 1.6 cooled 6 melts of about 101 atoms (starting temperature 3700 to 4200 K) at 80 to 92 K/ps, with its pressure corrected to DFT's, to 45% of their starting temperature, and then to 300 K in a few ps. VASP, in r²SCAN+rVV10 without spin, then relaxed each glass's atoms and volume at 0 K. Springs kept the hot anions from pairing. So fast a quench leaves more disorder than a real glass has, and the composition may really crystallise or unmix.", "cell": "Number 5 of 6. One cell's values scatter about the glass's.", "atoms_in_the_cell": {"N": 46, "O": 13, "Si": 35, "Zr": 6}, "structure": {"method": "A learned potential's quench, last relaxed in r²SCAN+rVV10 by our DFT code.", "cubic_cell_side_angstrom": 10.533, "positions_angstrom": {"N": [[1.75, 3.16, 2.02], [2.21, 5.63, 0.51], [5.91, 9.85, 10.07], [8.12, 9.41, 8.29], [2.56, 4.37, 6.85], [0.69, 5.89, 3.88], [8.72, 8.09, 2.93], [4.41, 4.86, 9.6], [7.89, 2.49, 6.49], [6.57, 2.24, 3.9], [9.44, 10.44, 5.01], [3.97, 6.55, 2.41], [1.07, 1.87, 7.39], [5.3, 3.53, 1.78], [3.43, 0.59, 8.33], [6.21, 8.3, 1.85], [7.18, 9.32, 5.18], [2.55, 3.06, 9.78], [3.02, 3.86, 4.21], [6.55, 5.83, 3.24], [3.72, 9.4, 1.88], [1.6, 7.74, 1.48], [9.07, 1.18, 2.58], [1.66, 10.16, 6.49], [9.42, 2.75, 4.38], [4.09, 9.63, 5.67], [2.05, 7.29, 6.13], [3.74, 1.5, 2.98], [5.87, 0.99, 6.53], [4.64, 6.26, 6.93], [8.41, 5.1, 5.28], [10.42, 2.01, 0.27], [1.19, 1.51, 4.3], [8.19, 3.94, 2.27], [5.32, 3.77, 5.87], [5.26, 2.2, 9.88], [1.72, 8.62, 4.13], [6.74, 4.89, 0.34], [0.13, 7.13, 9.72], [3.33, 1.8, 5.89], [7.86, 1.76, 0.09], [8.67, 5.18, 9.3], [0.87, 4.62, 8.88], [9.66, 7.59, 5.14], [8.91, 9.76, 0.69], [6.25, 7.09, 9.13]], "O": [[5.68, 8.92, 7.36], [1.56, 10.51, 2.2], [5.82, 0.85, 1.62], [10.33, 3.97, 6.61], [4.11, 7.8, 10.48], [5.31, 7.54, 4.61], [7.33, 6.92, 6.6], [2.79, 1.06, 0.38], [9.92, 6.5, 7.36], [0.78, 10.17, 9.14], [2.9, 6.37, 8.61], [8.17, 7.37, 0.3], [10.14, 5.58, 1.39]], "Si": [[6.56, 8.81, 8.71], [2.93, 6.09, 6.95], [2.52, 8.94, 5.64], [8.19, 2.52, 3.24], [0.85, 7.26, 4.84], [7.44, 6.17, 9.96], [10.03, 1.18, 4.04], [8.83, 6.52, 6.19], [1.7, 1.24, 5.87], [6.63, 4.6, 2.08], [9.01, 3.55, 5.79], [3.12, 0.42, 1.87], [4.25, 0.57, 6.67], [5.64, 8.84, 5.69], [6.36, 2.42, 5.72], [7.95, 8.52, 1.49], [4.77, 6.26, 8.65], [3.63, 3.48, 5.77], [5.34, 2.04, 2.68], [1.09, 3.6, 7.5], [5.03, 8.96, 0.79], [2.38, 2.46, 3.45], [1.69, 0.35, 8.05], [0.7, 6.56, 0.64], [6.33, 1.0, 0.04], [3.15, 7.01, 1.01], [9.17, 0.93, 0.91], [5.48, 7.14, 2.95], [8.72, 8.96, 4.45], [2.58, 4.8, 9.55], [2.04, 8.97, 2.52], [10.17, 5.81, 8.78], [1.51, 2.43, 0.52], [5.35, 3.83, 0.04], [3.65, 1.76, 9.54]], "Zr": [[7.89, 0.22, 6.58], [2.27, 5.1, 2.81], [6.16, 5.67, 5.49], [8.91, 3.65, 0.21], [9.74, 8.99, 9.5], [9.2, 5.97, 3.3]]}}, "density": {"method": "The volume that VASP's r²SCAN+rVV10 gave after the learned potential's quench.", "known_error": "It was 4% from the measured density (root mean square) in 45 oxide glasses and dense films.", "g_per_cm3": 3.39}, "thermal_conductivity": {"method": "Calculated by the harmonic theory of Allen and Feldman, in r²SCAN+rVV10 without spin, by our plane-wave PAW DFT code. That relaxed the cell's atoms again at its volume, to 0.003 eV/Å, and found its force constants by perturbation theory, at 500 eV and Γ. They were interpolated to 4×4×4 wavevectors, with the long-ranged forces of the Born charges. A mode's diffusivity sums its couplings to the others by the heat flux, and we gave that sum's delta function a Gaussian's standard deviation of 1.7 meV, which is four spacings of the lower half of the modes. The modes have Bose–Einstein statistics, and the structure is frozen at every temperature. Anharmonicity, the long free paths of sound waves, any electrons' heat and a film's interfaces are left out.", "known_error": "It usually reads low, and it failed its check on films. For about 55 bulk oxide glasses at room temperature, it gave a median 0.8 of the measured value, and 0.65 to 1.1 for eight in ten. About a quarter of those were measured as diffusivities, which we multiplied by our own heat capacities. For 19 oxide and nitride films the median was 0.8 too, but that range was 0.5 to 1.6, and it predicted the changes between one laboratory's films no better than assuming none. In–Zn and In–Ga–Zn oxides read 0.45 to 0.75, and no oxide of Hf or Zr could be checked. Other temperatures are nearly unchecked, and the cold values can be much lower still, as Si₃N₄'s was at 100 K.", "cautions": ["Some of these results are doubtful; see the notes after them."], "at_300_k_w_per_m_k": 1.12, "along_x_y_and_z_at_300_k_w_per_m_k": [1.18, 1.17, 0.995], "by_temperature_w_per_m_k": {"100 K": 0.412, "150 K": 0.658, "200 K": 0.852, "250 K": 1.0, "300 K": 1.12, "400 K": 1.27, "500 K": 1.37, "600 K": 1.43}, "notes_on_the_results": {"cautions": ["In this cell, halving or doubling the Gaussian changes the value at 100 K by 12%."]}}, "dielectric_response": {"method": "Perturbation theory in r²SCAN+rVV10 by our DFT code, on a shifted 2×2×2 mesh, with the ions' part from the harmonic modes at Γ. One soft mode can dominate that part in a cell.", "known_error": "These weren't themselves checked against measurements. In 356 oxide cells both constants were a median 2% above those of a method in VASP, whose static constant erred by about 25% against measured oxides. That one was 1.6 to 1.8 times too high for five of nine films with much La or Zr, and only 0.4 to 0.6 of the four highest measured constants, those of Nb₂O₅, SrTa₂O₆, LaLuO₃ and a bismuth borate.", "electronic_dielectric_constant": 4.19, "static_dielectric_constant": 9.5, "mean_born_charges_e": {"N": -2.49, "O": -2.14, "Si": 3.31, "Zr": 4.42}}, "run_times": ["r²SCAN+rVV10 relaxation, perturbation theory with a field and Allen–Feldman sums in our DFT code (100 atoms): 374 s on 16 vCPUs (AMD EPYC)."]}